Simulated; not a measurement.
{"material": "amorphous SiO₂/largely crystalline HfO₂ with an oxide layer of 75% Dy and 25% Ba", "family": "dipole layers between amorphous silica and largely crystalline hafnia", "design": {"dopant": "Dy", "codopant": "Ba", "share": 25}, "added_cations_1e14_per_cm2": {"Ba": 1.81, "Dy": 5.44}, "method": "Learned potentials made this structure. NEP89 quenched the two films, and PET-MAD relaxed them, and then, with every mass set to 25 u, melted the middle of the stack at 5000 K, held it at 3200 K for 4.5 ps, cooled it to 1400 K in 9 ps and then to 100 K, and relaxed it. r²SCAN in our DFT code at 500 eV (PAW, Γ point, dipole correction) then relaxed it for up to 12 steps, towards 0.12 eV/Å. Atoms tagged 0 stayed where the potentials put them, and those tagged 2 moved as one body. The undoped stacks' and crystalline oxides' values were calculated beforehand in our DFT code, with the same PAW files. A threshold shift is the vacuum step of a blank, which is the same stack with a layer of HfO₂, less this stack's. The learned potential is poor for open 4f shells, so it melted Y in place of Dy, and only the DFT relaxation tells the two apart. There Dy is trivalent, with its 4f electrons held in the core, so their levels are left out of the gap.", "check_against_measurements": "This method missed its check: for six elements, differences between mean shifts were 0.32 V off, where 0.25 was allowed and predicting no change gives 0.44. That supports a large change's direction, and not its size. The other quantities are unchecked. No measured shift was compared for Ba. Measured with Dy alone, in other stacks: about −0.25 V from a 1 nm cap, of which an unknown share reached the interface (Van Elshocht et al., Journal of Vacuum Science and Technology B 27, 209, 2009).", "limits": "There is no silicon channel, gate metal or fixed charge, and the layer was put at the interface by hand. The potentials have no explicit long-range electrostatics. PET-MAD's energies favour large dipoles more than r²SCAN's do, so it probably exaggerates differences between layers. The slab's free faces can set its gap. The melt's height is fixed by an assumed volume for each oxide, which the added thickness mostly repeats.", "note": "This is one small glass. Its step scatters from glass to glass by 0.6 to 1.2 V, depending on the layer, so only the mean of many is a prediction. A state's shares are as our DFT code divides it among the atoms, and another division would give other shares.", "caution": "Some of these results are doubtful; see the notes after them.", "zero_of_the_shifts": "The blank only adds HfO₂ to HfO₂, which should shift nothing, yet its vacuum step lies 0.26 ± 0.05 V from that of the stack with no layer, for an unknown cause. So the zero of these shifts is unsure by about that much, and those from the blank were mostly more negative than the measured ones.", "threshold_shift_of_all_cells_V": {"mean": -0.667, "standard_error": 0.075, "cells": 128, "mean_from_the_stack_with_no_layer": -0.402}, "r2SCAN": {"vacuum_step_hafnia_less_silica_eV": -0.802, "slab_gap_eV": 4.182, "highest_filled_state_shares": {"Si": 0.0, "O": 0.95, "Hf": 0.01, "Dy": 0.03, "Ba": 0.0}, "lowest_empty_state_shares": {"Si": 0.0, "O": 0.39, "Hf": 0.61, "Dy": 0.0, "Ba": 0.0}, "threshold_shift_V": -1.03, "largest_force_left_eV_per_angstrom": 0.113, "dopants": {"Ba": {"effective_coordination_number": 5.73, "oxygen_bond_angstrom": 2.789, "share_of_its_oxygens_on_Si": 0.36, "share_of_its_oxygens_on_Hf": 0.64}, "Dy": {"effective_coordination_number": 5.02, "oxygen_bond_angstrom": 2.247, "share_of_its_oxygens_on_Si": 0.46, "share_of_its_oxygens_on_Hf": 0.58}}, "Si_O_Si_bridges": 42, "oxygens_on_one_Si": 12, "O_O_bonds": 0}, "structure_from_the_learned_potentials": {"cell_angstrom": [10.5, 10.5, 29.0], "elements": "Si O O O O Si O Si O O O O O O O O Si O O O O Si Si O Si Si Si Si O O O O O O O O O Si O O O Si Si O O O Si O Si Si Si Si O O Si O O O O O O O Si Si O O Si Si O Si O O Hf O O O Hf O O Hf O Hf Hf Hf O O O Hf Hf Hf O O O O O O O O O O O Hf O Hf Hf O O O Hf Hf O Hf O Hf O O O O O Hf Hf O O O O O Hf O O O O Hf Hf O Hf O O O O O O O Hf Hf O Dy O O Dy O O O O O Dy Dy O Dy Dy O Ba O Ba", "tags": "1111100110011010000000000111011101111111110010011001101101101011000000012121111111212112121212121221222211211111112122222122211122122111222212221111111111111111111", "positions_angstrom": [[1.549, 10.458, 11.644], [6.124, 4.373, 11.425], [6.566, 8.137, 12.269], [2.154, 9.2, 12.415], [4.032, 10.361, 10.331], [8.188, 0.898, 6.702], [1.486, 5.811, 5.053], [4.204, 0.863, 11.611], [1.37, 5.525, 12.195], [5.612, 6.841, 7.049], [10.018, 4.666, 8.312], [8.25, 3.566, 9.829], [9.712, 5.102, 13.56], [2.063, 1.444, 7.673], [8.578, 8.918, 10.41], [3.98, 1.221, 5.724], [5.26, 0.381, 6.295], [0.76, 6.857, 7.368], [5.217, 0.581, 7.895], [10.128, 4.132, 5.806], [8.543, 2.496, 7.028], [6.962, 6.324, 7.848], [1.515, 7.2, 5.962], [6.756, 0.891, 5.89], [4.861, 9.972, 9.004], [2.517, 5.602, 11.016], [9.5, 2.619, 10.317], [9.115, 0.828, 12.567], [9.312, 0.175, 5.728], [4.936, 2.182, 11.104], [8.281, 5.625, 11.453], [3.465, 6.85, 11.109], [3.102, 7.544, 6.176], [0.205, 0.502, 12.399], [9.039, 0.453, 17.935], [2.639, 1.189, 12.063], [6.253, 9.438, 9.611], [0.398, 4.331, 12.693], [1.385, 10.435, 10.008], [10.384, 1.825, 9.167], [6.647, 5.579, 9.244], [4.234, 0.269, 16.64], [1.259, 4.335, 5.766], [4.125, 8.691, 8.31], [1.661, 5.576, 9.619], [7.865, 5.227, 6.982], [2.407, 1.551, 6.043], [9.082, 7.612, 12.769], [8.49, 6.086, 13.015], [0.943, 5.465, 8.189], [9.067, 4.085, 7.061], [7.734, 9.145, 9.031], [4.052, 1.279, 17.991], [0.387, 9.993, 7.592], [8.059, 8.614, 11.945], [8.208, 10.013, 12.757], [1.448, 0.438, 5.347], [8.676, 1.513, 11.177], [4.877, 3.322, 13.476], [7.754, 7.709, 8.281], [10.423, 3.447, 11.398], [8.077, 10.421, 8.047], [7.339, 4.771, 10.464], [4.789, 3.619, 11.877], [0.643, 8.482, 5.409], [5.111, 9.277, 5.97], [0.287, 9.986, 5.969], [4.492, 8.036, 6.854], [2.027, 2.975, 5.309], [0.948, 0.635, 8.593], [1.867, 4.512, 7.269], [3.419, 4.257, 11.31], [8.443, 9.732, 22.409], [6.113, 4.545, 18.015], [4.562, 9.725, 23.895], [0.893, 4.113, 18.527], [9.939, 0.752, 19.752], [8.649, 7.956, 18.181], [9.472, 2.738, 16.644], [2.05, 6.235, 18.419], [3.378, 6.136, 20.287], [4.662, 7.811, 19.876], [0.608, 0.971, 23.506], [2.15, 9.613, 18.659], [7.328, 0.983, 22.125], [8.629, 6.3, 20.299], [7.024, 1.902, 16.105], [5.86, 0.978, 23.519], [7.255, 6.372, 18.429], [3.2, 6.216, 22.414], [3.681, 9.774, 20.143], [1.753, 9.718, 23.933], [5.913, 6.158, 19.99], [4.562, 6.22, 23.896], [0.628, 6.284, 19.863], [1.755, 6.216, 23.933], [1.266, 1.116, 18.758], [7.008, 6.232, 23.947], [1.758, 2.717, 23.932], [0.425, 0.403, 15.212], [4.612, 4.476, 21.931], [0.611, 7.969, 23.51], [4.609, 0.973, 21.934], [0.61, 4.469, 23.509], [2.369, 2.755, 18.282], [3.43, 2.712, 20.169], [4.566, 2.728, 23.888], [6.035, 2.878, 20.014], [9.118, 0.956, 15.822], [9.942, 8.013, 19.726], [1.577, 5.999, 16.472], [5.006, 1.199, 19.865], [4.427, 7.688, 14.353], [9.852, 4.658, 19.768], [9.855, 0.983, 21.922], [0.906, 8.134, 18.131], [9.86, 7.977, 21.926], [4.613, 7.968, 21.937], [9.813, 9.732, 23.88], [5.859, 4.478, 23.521], [8.446, 6.232, 22.414], [3.382, 7.825, 18.335], [7.331, 7.98, 22.129], [7.008, 2.73, 23.941], [7.005, 9.73, 23.938], [8.687, 9.715, 20.29], [4.835, 4.489, 19.714], [6.284, 8.404, 19.016], [2.082, 0.968, 22.118], [9.814, 6.227, 23.888], [9.081, 2.687, 20.032], [8.444, 2.733, 22.41], [3.198, 9.719, 22.416], [0.715, 9.633, 20.129], [7.364, 9.618, 17.806], [6.483, 6.942, 16.695], [9.857, 4.48, 21.925], [2.086, 7.967, 22.125], [7.33, 4.485, 22.13], [2.082, 4.468, 22.119], [8.718, 4.895, 18.15], [9.816, 2.728, 23.882], [5.861, 7.976, 23.523], [3.198, 2.72, 22.411], [7.338, 6.108, 14.106], [7.54, 2.805, 18.055], [5.519, 9.81, 16.667], [7.989, 9.676, 15.808], [6.122, 1.595, 14.235], [2.778, 10.01, 16.709], [5.001, 0.117, 12.78], [4.184, 1.174, 15.291], [1.043, 3.456, 13.892], [8.625, 1.671, 13.86], [2.065, 1.611, 14.539], [6.539, 8.068, 14.898], [3.457, 4.594, 18.173], [0.323, 4.235, 16.029], [4.337, 8.326, 12.319], [2.059, 2.872, 16.32], [1.557, 8.286, 15.075], [6.595, 0.672, 18.87], [4.78, 5.141, 15.774]]}, "structure_after_r2SCAN": {"cell_angstrom": [10.5, 10.5, 29.0], "elements": "Si O O O O Si O Si O O O O O O O O Si O O O O Si Si O Si Si Si Si O O O O O O O O O Si O O O Si Si O O O Si O Si Si Si Si O O Si O O O O O O O Si Si O O Si Si O Si O O Hf O O O Hf O O Hf O Hf Hf Hf O O O Hf Hf Hf O O O O O O O O O O O Hf O Hf Hf O O O Hf Hf O Hf O Hf O O O O O Hf Hf O O O O O Hf O O O O Hf Hf O Hf O O O O O O O Hf Hf O Dy O O Dy O O O O O Dy Dy O Dy Dy O Ba O Ba", "tags": "1111100110011010000000000111011101111111110010011001101101101011000000012121111111212112121212121221222211211111112122222122211122122111222212221111111111111111111", "positions_angstrom": [[1.573, 10.49, 11.589], [6.169, 4.355, 11.384], [6.621, 8.138, 12.169], [2.167, 9.234, 12.363], [3.997, 10.362, 10.286], [8.188, 0.898, 6.702], [1.486, 5.811, 5.053], [4.224, 0.869, 11.546], [1.446, 5.418, 12.172], [5.612, 6.841, 7.049], [10.018, 4.666, 8.312], [8.201, 3.523, 9.715], [9.74, 5.054, 13.447], [2.063, 1.444, 7.673], [8.631, 8.92, 10.355], [3.98, 1.221, 5.724], [5.26, 0.381, 6.295], [0.76, 6.857, 7.368], [5.217, 0.581, 7.895], [10.128, 4.132, 5.806], [8.543, 2.496, 7.028], [6.962, 6.324, 7.848], [1.515, 7.2, 5.962], [6.756, 0.891, 5.89], [4.861, 9.972, 9.004], [2.541, 5.57, 10.956], [9.464, 2.596, 10.201], [9.13, 0.836, 12.443], [9.312, 0.175, 5.728], [4.988, 2.163, 11.021], [8.342, 5.6, 11.322], [3.468, 6.828, 11.037], [3.102, 7.544, 6.176], [0.24, 0.584, 12.303], [8.994, 0.361, 17.64], [2.671, 1.214, 11.993], [6.255, 9.441, 9.61], [0.398, 4.246, 12.569], [1.396, 10.426, 9.972], [10.377, 1.819, 9.079], [6.612, 5.574, 9.22], [4.19, 0.216, 16.315], [1.259, 4.335, 5.766], [4.125, 8.691, 8.31], [1.633, 5.592, 9.611], [7.865, 5.227, 6.982], [2.407, 1.551, 6.043], [9.138, 7.561, 12.677], [8.521, 6.037, 12.895], [0.943, 5.465, 8.189], [9.067, 4.085, 7.061], [7.736, 9.148, 9.019], [3.986, 1.196, 17.676], [0.387, 9.993, 7.592], [8.126, 8.596, 11.882], [8.321, 9.975, 12.697], [1.448, 0.438, 5.347], [8.674, 1.445, 11.024], [4.839, 3.363, 13.351], [7.754, 7.709, 8.281], [10.391, 3.451, 11.239], [8.077, 10.421, 8.047], [7.35, 4.744, 10.39], [4.805, 3.617, 11.757], [0.643, 8.482, 5.409], [5.111, 9.277, 5.97], [0.287, 9.986, 5.969], [4.492, 8.036, 6.854], [2.027, 2.975, 5.309], [0.948, 0.635, 8.593], [1.867, 4.512, 7.269], [3.467, 4.229, 11.108], [8.399, 9.677, 22.036], [6.097, 4.492, 17.685], [4.518, 9.67, 23.522], [0.866, 4.058, 18.206], [9.913, 0.704, 19.41], [8.618, 7.892, 17.808], [9.434, 2.637, 16.413], [2.022, 6.183, 18.087], [3.325, 6.09, 19.913], [4.611, 7.764, 19.509], [0.564, 0.916, 23.132], [2.102, 9.572, 18.288], [7.284, 0.928, 21.752], [8.581, 6.246, 19.93], [6.979, 1.777, 15.901], [5.816, 0.923, 23.146], [7.222, 6.307, 18.102], [3.156, 6.161, 22.041], [3.621, 9.72, 19.78], [1.709, 9.663, 23.56], [5.856, 6.109, 19.645], [4.518, 6.165, 23.523], [0.578, 6.24, 19.497], [1.711, 6.16, 23.56], [1.214, 1.075, 18.423], [6.964, 6.177, 23.574], [1.714, 2.662, 23.559], [0.312, 0.234, 15.005], [4.568, 4.421, 21.558], [0.567, 7.914, 23.137], [4.565, 0.918, 21.56], [0.566, 4.413, 23.136], [2.337, 2.704, 17.974], [3.392, 2.661, 19.83], [4.522, 2.673, 23.515], [5.986, 2.822, 19.67], [9.046, 0.875, 15.594], [9.903, 7.963, 19.352], [1.584, 5.9, 16.145], [4.96, 1.14, 19.522], [4.412, 7.605, 14.113], [9.812, 4.612, 19.403], [9.811, 0.928, 21.549], [0.869, 8.085, 17.75], [9.816, 7.922, 21.553], [4.569, 7.913, 21.564], [9.769, 9.677, 23.507], [5.815, 4.423, 23.148], [8.402, 6.177, 22.041], [3.338, 7.788, 17.956], [7.287, 7.925, 21.756], [6.964, 2.674, 23.568], [6.961, 9.674, 23.565], [8.652, 9.653, 19.925], [4.809, 4.435, 19.36], [6.273, 8.354, 18.754], [2.038, 0.913, 21.744], [9.77, 6.171, 23.514], [9.042, 2.64, 19.678], [8.4, 2.678, 22.037], [3.154, 9.664, 22.043], [0.688, 9.57, 19.76], [7.306, 9.561, 17.532], [6.377, 6.928, 16.438], [9.813, 4.425, 21.552], [2.042, 7.912, 21.751], [7.286, 4.43, 21.757], [2.038, 4.413, 21.746], [8.721, 4.862, 17.763], [9.772, 2.673, 23.509], [5.817, 7.92, 23.15], [3.154, 2.665, 22.038], [7.339, 6.045, 13.938], [7.496, 2.758, 17.775], [5.442, 9.729, 16.381], [7.909, 9.616, 15.54], [6.111, 1.634, 14.024], [2.7, 10.009, 16.303], [5.05, 0.089, 12.662], [4.175, 1.177, 15.017], [0.954, 3.268, 13.71], [8.585, 1.733, 13.662], [1.983, 1.422, 14.403], [6.508, 8.049, 14.67], [3.424, 4.531, 17.832], [0.245, 4.159, 15.785], [4.364, 8.343, 12.163], [2.001, 2.804, 16.041], [1.336, 8.162, 14.812], [6.561, 0.629, 18.567], [4.629, 5.196, 15.454]]}, "notes_on_the_results": {"known_limit": "Where our DFT code holds a lanthanide's 4f shell in the core, it uses pslibrary's PAW files with an added f projector. That projector was set by agreement with VASP, so a repeat in VASP isn't wholly independent. "}, "run_times": ["melt and quench of 2 cells with the learned potential PET-MAD, 64 runs (163 atoms): 2,041 to 4,757 s each on 4 vCPUs (AMD EPYC, Intel Xeon).", "r²SCAN relaxation in our DFT code, 128 runs (163 atoms): 119 to 1,450 s each on 16 vCPUs (AMD EPYC, Intel Xeon).", "HSE06 single point in our DFT code, 4 runs (163 atoms): 458 to 1,595 s each on 16 vCPUs (AMD EPYC, Intel Xeon)."]}